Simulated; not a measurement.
{"formula": "Ta5AlP2", "space_group": "I4/mcm", "property": "relaxed structure and formation energy", "method": {"name": "r²SCAN", "program": "dft", "known_error": "On compounds other than oxides and halides in our tests, it missed measured formation enthalpies by 0.06 eV per atom and volumes by 1.6% on average. Its competing phases and elements may have used any of our builds. Put on one zero, their energies agreed within 0.13 meV per atom in nine of ten, but about one magnetic run in fifty ended in another state."}, "notes": ["A learned potential took the relaxation's first steps, and DFT finished it. No distortion of lower symmetry was looked for, except any that an order of spins or orbitals brings, so the crystal may be unstable against one.", "The values with spin–orbit coupling rest on a further run, with no atom moved. All the others leave it out.", "The hull is built from a list of measured and predicted phases of these elements, in the same method. Most of those were relaxed by a learned potential and then loosely by DFT, which in a few left the potential's cell as it was.", "In our tests the cohesive energies of 22 transition metals missed by 0.4 eV per atom on average, and a compound carries its elements' errors in proportion.", "The states at the Fermi level are averaged over about 0.1 eV.", "A label such as Ta1 counts that element's sites, in the structure's order.", "The formation energy is relative to bcc Ta, fcc Al and black P (measured enthalpies usually start from red P or else from white P, which lies higher).", "Our list of phases has no other structure of this formula, so none was compared."], "values": {"formation_energy_eV_per_atom": -0.676, "energy_above_hull_meV_per_atom": 19, "cohesive_energy_eV_per_atom": 6.94, "band_gap_eV": 0.0, "states_at_fermi_level_per_eV_per_atom": 0.44, "unenhanced_sommerfeld_coefficient_mJ_per_K2_per_mol_of_atoms": 1.04, "density_g_per_cm3": 13.06, "volume_Å3_per_atom": 15.79, "magnetic_order": "none", "formation_energy_with_spin_orbit_eV_per_atom": -0.682, "band_gap_with_spin_orbit_eV": 0.0, "states_at_fermi_level_with_spin_orbit_per_eV_per_atom": 0.44, "dimensions_of_bonding": 3, "is_polar": false, "nearest_neighbours_Å": {"Ta–P": 2.54, "Ta–Al": 2.77}, "neighbours": {"Ta1": "4 P at 2.55 Å, 2 Al at 2.90 Å and 8 Ta at 3.00 Å", "Ta2": "3 P (1 at 2.54 and 2 at 2.58 Å), 2 Al at 2.77 Å and 11 Ta at 2.93 to 3.52 Å", "Al": "10 Ta (8 at 2.77 and 2 at 2.90 Å)", "P": "8 Ta (2 at 2.54, 2 at 2.55 and 4 at 2.58 Å) and 1 P at 2.59 Å"}, "lowest_mixture_of_other_formulas": [{"formula": "Ta2P", "space_group": "Pnnm", "share_of_atoms": 0.75, "formation_energy_eV_per_atom": -0.817, "structure_is_from": "the Materials Project"}, {"formula": "Ta2Al", "space_group": "P4_2/mnm", "share_of_atoms": 0.15, "formation_energy_eV_per_atom": -0.302, "structure_is_from": "the Materials Project"}, {"formula": "TaAl3", "space_group": "I4/mmm", "share_of_atoms": 0.1, "formation_energy_eV_per_atom": -0.369, "structure_is_from": "the Materials Project"}], "energy_above_that_mixture_meV_per_atom": 19}, "structure": {"cell": {"a": 6.595, "c": 11.617}, "sites": [["Ta", "4c", 0, 0, 0], ["Ta", "16l", 0.1573, 0.6573, 0.145], ["Al", "4a", 0, 0, 0.25], ["P", "8h", 0.3611, 0.8611, 0]], "relaxed_in": "r²SCAN", "before_relaxation": {"source": "a guess, made by putting other elements into another crystal's structure, and relaxing or resizing it with learned potentials", "space_group": "I4/mcm", "cell": {"a": 6.548, "c": 11.755}, "sites": [["Ta", "4c", 0, 0, 0], ["Ta", "16l", 0.1608, 0.6608, 0.1458], ["Al", "4a", 0, 0, 0.25], ["P", "8h", 0.3642, 0.8642, 0]]}}, "notes_on_the_results": {"notes": ["Through its 4 P, Ta1 shares edges with 8 Ta, and corners with 12 Ta (Ta–P–Ta 132 to 136°). Through its 3 P, Ta2 shares a face with 1 Ta, edges with 4 Ta, and corners with 10 Ta (Ta–P–Ta 87 to 144°). That count leaves out Al.", "The relaxed crystal is itself among the listed phases, one built by analogy with a form of Ta₅AlB₂.", "No lower state came from starting with parallel spins."]}, "run_times": {"relaxation_and_ground_state": ["The learned potential PET-MAD, first guess at the structure, which DFT may not use (16 atoms): 19 s on 4 vCPUs (AMD EPYC).", "r²SCAN single point, 4 runs (16 atoms): from 11 s (147 k-points, light settings) to 17 s (147 k-points, spin-polarised, light settings) on 4 vCPUs (AMD EPYC), summing to 56 s.", "r²SCAN single point (16 atoms, 432 k-points): 8 s on 16 vCPUs (AMD EPYC).", "r²SCAN relaxation (16 atoms, 144 k-points, 6 steps): 11 s on 16 vCPUs (AMD EPYC).", "r²SCAN single point with band energies (16 atoms, 200 k-points, bands at 90 k-points): 11 s on 16 vCPUs (AMD EPYC).", "r²SCAN single point with density of states (16 atoms, 75 k-points, 600-point k-mesh for the density of states): 10 s on 16 vCPUs (AMD EPYC).", "r²SCAN+SOC single point with density of states (16 atoms, 75 k-points, 600-point k-mesh for the density of states): 23 s on 16 vCPUs (AMD EPYC).", "Together these used 22 vCPU-minutes."]}}